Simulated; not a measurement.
{"film": "amorphous In–Ga–Zn oxide (In:Ga:Zn = 2:1:3)", "defect": "one added H", "method": "Plane-wave PAW DFT in VASP 6.6.1, with the potentials In_d, Ga_d_GW, Zn, O and H, at 450 eV, in a periodic amorphous cell of about 72 metal atoms, made self-consistent at the one k-point (¼, ¼, ¼). Each run begins with a rough one in PBEsol, which in a charged cell gives a BRMIX warning, as it starts from neutral atoms. Every run is a single point at a structure that r²SCAN relaxed in our DFT code, in a cell that a learned potential had quenched. A defect's structure is a minimum from a search about one site. It needn't be the lowest there, nor its charge the stable one. The cell has one defect for about 100 O, and a uniform background cancels any charge. Its O are matched to the perfect film's by the least movement, which also names any vacant site, and a distance from the defect is from the nearest of that site and its H. r²SCAN and LAK are meta-GGAs, and HSE06 is a screened hybrid. A shift is a core electron's binding energy, as XPS sees it, less its element's mean in the perfect cell. An initial-state shift has no hole, and is that of the depth of r²SCAN's 1s level, for the metals too. A shift with the hole comes from the cost in total energy of taking an electron from one atom's O 1s, In 3d, Ga 2p or Zn 2p shell and out of the cell, while the valence electrons relax, without spin, and the atoms and the other core electrons are held. That cost less the 1s level's depth is set against its mean over eight O, or two atoms of that metal, drawn at random from the perfect cell, and the difference is added to the initial-state shift. A defect's cell is aligned with the perfect one on the levels of the half of the atoms that lie furthest from the defect. The atoms described are any hydroxyl's O, the nearest metal to any H on metal and, where electrons are trapped, the nearby metal or pair of metals whose spheres gain most s electrons in r²SCAN. Beside an H, those must also match the metals that hold the electrons in our DFT code. If that leaves no O or no metal, the most changed one is added, which is that within 4 Å whose 1s level the defect moves most, up or down. In, Ga and Zn count as bonded to O within 2.65, 2.35 and 2.5 Å, and to H within 2.45, 2.2 and 2.25, and H to O within 1.3.", "film's_making": "The film is modelled by 7 cubic, periodic and stoichiometric cells of 162 atoms, with no surface and no hydrogen of their own. A learned potential cooled each from a melt, at 10 K/ps from 1,900 to 700 K, at no pressure. 3 more of this film's cells were dropped for beginning to crystallise. r²SCAN relaxed the cells to zero pressure, though a cube keeps a shear stress of about 1 GPa, and aged them: it put a vacancy (neutral, and +2) or a proton at each O, or a hydride beside each metal atom, relaxed, undid that and relaxed again, and kept any form that was over 0.04 eV lower with no O–O or metal–metal bond. A wider search can still find lower ones. A sputtered or ALD film isn't made so, and its structure may differ.", "known_errors": "An initial-state shift can have the wrong sign beside a defect: in our first 450 or so defects, r²SCAN's hole added 0.4 to 1.0 eV at a hydroxyl, and took 0.3 to 1.0 eV from a metal with trapped electrons, 0.2 ± 0.1 from a hydride's metal and 0.1 ± 0.2 from an O beside a vacancy. Beside a charged defect that was alone, with no free carriers, the shifts would be roughly 0.2 eV higher for each positive charge and lower for each negative one, which can be 100% of them, and that isn't added. The few drawn atoms leave the zero of the shifts with a hole unsure by about 0.04 eV, or 8% of a shift of 0.5 eV. In five defects' cells, a cutoff of 600 eV or four k-points moved r²SCAN's shifts by at most 0.01 eV, or 2% of their mean size. Between gases, such shifts were within about 5% of those of PySCF with all electrons, though each metal had only two or three gases. No larger cell was tried, and no second code has repeated a film.", "lab_check": "Against hydroxyls' measured O 1s shifts in eight crystalline hydroxides and oxyhydroxides, r²SCAN's were 14% (0.16 eV) off on average, mostly too small, which passes our bar of 25%. LAK's and HSE06's were 12% off. In amorphous InGaZnO₄, ZnGa₂O₄ and ZnAl₂O₄, seven separations of O 1s from a metal's line, less the same in that metal's own oxide, were 92% (0.23 eV) off in r²SCAN, which misses that bar, though the sources themselves scatter by 0.1 to 0.3 eV. The shifts of metal–metal bonds in GaSe and InSe had the right sign and were 33% too small, but are too few for a test. No shift at a vacancy or a hydride was checked.", "series": "XPS shifts: added H atoms in amorphous In–Ga–Zn oxide (In:Ga:Zn = 2:1:3)", "cell": {"name": "cell 4, site 109", "atoms_with_no_defect": "In24 Ga12 Zn36 O90", "side_Å": 12.63, "film's_density_g/cm³": 6.06}, "charge": "−1", "hydrogen_is": "H on metal", "atoms_within_4_Å_of_the_defect_or_described_below,_by_their_numbers_in_this_cell,_xyz_in_Å": "H 162: 0.00 0.00 0.00; Zn 50: -0.72 -0.62 -1.22; Zn 58: 1.62 0.28 0.60; Zn 71: -0.57 -0.45 1.78; O 76: 0.20 1.48 1.52; O 138: 2.33 -1.35 -0.34; O 88: -2.39 -0.65 1.14; O 106: -0.42 -2.60 -0.98; O 134: 0.56 -2.03 1.94; Zn 36: -0.47 2.81 0.33; O 131: 0.57 -0.59 -2.78; O 91: 2.47 1.62 -0.75; O 102: -2.06 0.31 -2.28; Zn 64: 2.96 -0.10 -1.68; Zn 70: -3.30 0.99 0.47; O 109: -0.39 3.07 -1.66; O 89: -2.41 2.63 0.29; O 110: 2.85 0.90 2.01; O 90: 0.10 -0.25 3.66; In 3: 1.26 -2.57 -2.34; Zn 55: 1.50 2.72 -2.03; In 23: 1.17 -3.51 0.68; In 16: 1.02 1.66 3.40", "about_this_form": ["This form came from a search for H on metal, which usually isn't the lowest at this charge: in r²SCAN a hydroxyl beside a metal–metal bond is often lower.", "The film doesn't go back once this defect is undone, so its changes include a lasting rearrangement."], "atoms": [{"line": "O 1s of atom 134", "is": "the most changed O within 4 Å", "neighbours_(and_how_many_O_each_metal_has)": "Ga at 1.87 Å (5 O), Zn at 1.95 Å (4 O), In at 2.03 Å (5 O)", "from_the_defect_Å": 2.87, "in_the_perfect_film": "Ga at 1.88 Å (4 O), Zn at 1.96 Å (4 O), In at 2.17 Å (5 O), Zn at 2.23 Å (4 O)", "moved_from_there_Å": 0.3, "initial-state_shift_in_r²SCAN_eV": -0.6, "of_which_the_change_from_the_perfect_film_eV": -0.73, "shift_with_the_hole_eV": {"r²SCAN": -0.45, "LAK": -0.47, "HSE06": -0.48}}, {"line": "Zn 2p of atom 50", "is": "the nearest metal to an H on metal", "neighbours": "O at 1.94, 2.01 and 2.03 Å; H at 1.55 Å; nearest metal In at 2.91 Å", "from_the_defect_Å": 1.55, "in_the_perfect_film": "O at 1.95, 1.96, 1.97 and 2.02 Å; nearest metal Zn at 2.95 Å", "moved_from_there_Å": 0.41, "initial-state_shift_in_r²SCAN_eV": 0.5, "of_which_the_change_from_the_perfect_film_eV": 0.73, "shift_with_the_hole_eV": {"r²SCAN": 0.01, "LAK": -0.04, "HSE06": 0.0}}], "other_atoms_within_4_Å": {"columns": "the atom (and its neighbours), its distance from the defect in Å, its initial-state shift in r²SCAN, and the change in that from the perfect film, in eV", "rows": ["Zn 58 (4 O and 1 H, was 4 O) 1.75 0.17 -0.02", "Zn 71 (4 O and 1 H, was 4 O) 1.92 0.05 -0.12", "O 76 (InZn3, was Zn4) 2.13 -0.43 -0.53", "O 138 (In2Zn2) 2.72 -0.25 0.04", "O 88 (InZn3) 2.72 0.51 0.01", "O 106 (In2Zn2, was InZn2) 2.81 -0.20 0.54", "Zn 36 (4 O) 2.87 -0.31 -0.24", "O 131 (In2Zn2, was InZn3) 2.90 -0.19 0.21", "O 91 (InZn3, was InZn2) 3.05 0.21 0.41", "O 102 (In2Zn2) 3.09 0.09 -0.01", "Zn 64 (4 O, was 5 O) 3.41 0.29 0.53", "Zn 70 (4 O) 3.48 0.21 0.02", "O 109 (GaZn3) 3.51 0.12 0.11", "O 89 (GaZn2) 3.58 -0.11 0.04", "O 110 (In2Zn2) 3.60 -0.06 -0.65", "O 90 (In2GaZn, was In2Zn) 3.67 -0.55 -0.57", "In 3 (6 O) 3.69 -0.37 0.35", "Zn 55 (4 O) 3.71 -0.24 0.10", "In 23 (5 O) 3.76 -0.22 -0.12", "In 16 (6 O, was 5 O) 3.92 -0.67 -0.79"]}, "initial-state_shifts_in_r²SCAN_of_the_cell's_90_O": {"mean_change_from_the_perfect_film_of_the_12_within_4_Å_eV": -0.09, "greatest_eV": {"here": 0.77, "at_the_same_sites_in_the_perfect_film": 0.77}, "number_over_+0.8_eV": {"here": 0, "at_the_same_sites_in_the_perfect_film": 0}}, "rough_addition_to_the_shifts_beside_the_defect_if_it_were_alone,_with_no_background_or_free_carriers,_as_a_point_charge_in_the_film's_calculated_static_permittivity_eV": -0.18, "mean_seconds_for_one_hole_on_16_vCPUs,_with_the_last_two_starting_from_r²SCAN's_orbitals": {"the start in PBEsol": 202, "r²SCAN": 330, "LAK": 374, "HSE06": 2183}, "run_times": ["r²SCAN ground state, with core levels and field gradients, in VASP, 2 runs (162 to 163 atoms): 500 to 672 s each on 16 vCPUs (Intel Xeon).", "single points with a core hole in r²SCAN, then LAK, then HSE06, in VASP, 2 runs (163 atoms): 3,042 to 3,141 s each on 16 vCPUs (Intel Xeon).", "LAK ground state, with core levels and field gradients, in VASP (163 atoms): 599 s on 16 vCPUs (Intel Xeon).", "HSE06 ground state, with core levels and field gradients, in VASP (163 atoms): 2,068 s on 16 vCPUs (AMD EPYC)."]}